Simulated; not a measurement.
{"step": "TiHNCl* → TiHCl* + N*", "face": "TiN(100)", "about": "Part of a network of reactions for the thermal atomic layer deposition of TiN on itself. The slab was cut from the crystal at rev-vdW-DF2's lattice (a = 4.230 Å), and is 6.4 Å thick, with its lowest 50% of atoms held and N and Ti outermost. In rev-vdW-DF2 it had the lowest surface energy of 6 endings with the film's own formula, of 6 low-index faces that aren't polar, each in its smallest cell. In rev-vdW-DF2's tests of this slab with Cl, CO and an adatom, a finer k-mesh than the energies' moved an energy of adsorption by up to 0.03 eV (1.4%), a wider cell (where the site was the same) by 0.010 eV (0.5%), and more held layers by 0.12 eV (6.2%), where the percentages are of those energies' mean size. Its low work function can bring the program's warning of density in the vacuum, but 7.5 Å more vacuum moved the energies of NH₃, NH₂ and Br by under 0.001 eV (0.1% of their binding). Vibrations are taken on a rigid slab, so by the reduced mass the stretch of a bond to one of its N, other than H's, can be a quarter or more too low.", "method": "Plane-wave PAW DFT in our DFT code. rev-vdW-DF2 made the structures and vibrations, from starts that learned potentials proposed, and r²SCAN+rVV10, optB88-vdW and RPBE are single points on those structures. optB88-vdW is close kin to rev-vdW-DF2, so their agreement shows little, and RPBE has no dispersion, so it binds large fragments too weakly. A star marks what is adsorbed. Each fragment is alone in its cell on a clean face, where a film that grows is crowded and rough. Energies are electronic, with no zero-point energy unless they say so. The slab is Ti48N48, with its lowest 48 atoms held, in a cell of 1.07 nm² by 22.5 Å, with a dipole correction. Its k-mesh is 2×2 shifted for structures and 3×3 for energies, which are extrapolated from a Gaussian smearing of 0.2 eV. Each energy had a search for lower electronic states. rev-vdW-DF2's also tested for a magnet, and the other methods have spin only where it found one. Wavenumbers are with the slab held still, so by the reduced mass the stretch of a bond to one of its atoms is too low, by up to about half where that atom is much the lighter. Reactants and products are each at their lowest found, and apart, from runs that aren't among those timed here. Atoms count as bonded within 1.22 times the sum of their covalent radii plus 0.1 Å, and hollows of different stacking aren't told apart.", "search": "The learned potential PET-MAD began 18 scans and 40 guesses with the bonds half made, and refined the lowest, which it also tried at 24 other places. Another learned potential climbed from 32 copies of the lowest tops. DFT tried 1 of the lowest paths, and a lower one may exist. Moves between sites and conformers are taken to be faster than the step. One calculator jumped between all these structures, which is the likely cause of any warning on its trajectory's energy.", "known_errors": ["Against 15 barriers of small molecules on Ru, Rh, Ir and NiAl, derived from measurements (three are those of functionals that match molecular beams, one of them RPBE), the mean absolute error was 0.41 eV (46% of the mean size) in rev-vdW-DF2, 0.50 (55%) in r²SCAN+rVV10, 0.35 (39%) in optB88-vdW and 0.16 (18%) in RPBE. On average rev-vdW-DF2 put the 7 from the gas 0.56 eV (77%) too low, the 5 splittings on the surface 0.29 eV (31%) too low and the 3 recombinations 0.28 eV (22%) too high. In rev-vdW-DF2, 29 differences between them of over 0.2 eV (0.87 on average) were 58% off, and 86% had the right sign. So rev-vdW-DF2 missed our pass mark (0.2 eV and 25%, with differences under 50% off and 85% right in sign). RPBE met it. Trends between faces are barely tested. No measured case had a halogen, a precursor or a large ligand, or was on Mo or a silicide.", "In all 26 whole reactions that were checked against tabulated enthalpies (of metal halides, carbonyls and RuO₄), all four methods put the way from the gaseous precursor to the film too far uphill, by a mean 1.6 to 1.9 eV a molecule (47% to 57% of the mean size). Their spread doesn't show this error, and how it's shared among the steps is unknown.", "A random 162 steps were searched again on PET-MAD alone, about three times as hard and from another seed. In rev-vdW-DF2 its top was over 0.1 eV lower (about 14% of a typical barrier) in 24, and that much higher in 11. Only 10 of the lower ones were converged saddles that lead to the products, and those were at most 0.5 eV lower.", "As a test of the program alone, VASP made r²SCAN+rVV10 single points on the same structures for 1099 steps of smaller fragments without spin. Its barriers differed from our DFT code's by a mean 0.004 eV (0.6% of their mean size), and by at most 0.03."], "outcome": "The top is a saddle that was converged on DFT's forces, with a negative curvature along its mode. DFT relaxations from its two sides gave the structures before and after it. Those could stop at 0.05 eV/Å, so either may be a shelf and no true minimum.", "top_above_the_reactants_eV": {"rev-vdW-DF2": 2.97, "r²SCAN+rVV10": 3.11, "optB88-vdW": 3.07, "RPBE": 3.09, "range": "0.14 eV, 5% of their mean size (0.14 eV without RPBE)"}, "reaction_energy_eV": {"rev-vdW-DF2": 2.83, "r²SCAN+rVV10": 3.01, "optB88-vdW": 2.91, "RPBE": 2.96, "range": "0.18 eV, 6% of their mean size (0.18 eV without RPBE)", "signs": "agree"}, "rates": {"about": "By transition-state theory, at kT/h over the highest in free energy of the top and the two sides, with no tunnelling, diffusion or count of equivalent paths. Where two fragments meet, a constant is per site, and is to be multiplied by both coverages. The adsorbate's atoms vibrate harmonically on a rigid slab, with imaginary modes and those under 50 cm⁻¹ raised to that, which understates the entropy of what is loosely bound.", "°C": [200, 300, 400], "forward": {"rev-vdW-DF2_zero_point_change_to_the_top_eV": -0.03, "rev-vdW-DF2_prefactor_over_the_top_at_300_°C_per_s": "5.5e+12", "log10_rate_constant_per_s": {"rev-vdW-DF2": [-18.6, -13.1, -9.2], "r²SCAN+rVV10": [-20.0, -14.3, -10.2], "optB88-vdW": [-19.6, -14.0, -10.0], "RPBE": [-19.9, -14.2, -10.1], "range": [1.4, 1.2, 1.0], "range_without_RPBE": [1.4, 1.2, 1.0]}}, "backward": {"rev-vdW-DF2_zero_point_change_to_the_top_eV": -0.02, "rev-vdW-DF2_prefactor_over_the_top_at_300_°C_per_s": "2.9e+12", "log10_rate_constant_per_s": {"rev-vdW-DF2": [11.1, 11.3, 11.5], "r²SCAN+rVV10": [11.6, 11.7, 11.9], "optB88-vdW": [10.9, 11.2, 11.4], "RPBE": [11.2, 11.4, 11.6], "range": [0.7, 0.5, 0.5], "range_without_RPBE": [0.7, 0.5, 0.5]}}}, "in_rev-vdW-DF2": {"apart": {"TiHNCl*": "Ti to 1 N and 4 Ti; Cl to 1 Ti; H to 1 Ti; N to 1 Ti", "TiHCl*": "Ti to 1 N and 4 Ti; Cl to 1 Ti; H to 1 Ti", "N*": "N to 1 N and 2 Ti"}, "along_the_path": {"before": {"eV_against_the_top_on_the_structures_mesh": -1.36, "parting_Ti1–N4_Å": 1.91, "bonded": "Ti to 1 N and 4 Ti; Cl to 1 Ti; H to 1 Ti; N to 1 N and 2 Ti"}, "top": {"eV_against_the_top_on_the_structures_mesh": 0.0, "parting_Ti1–N4_Å": 3.05, "bonded": "Ti to 1 N and 4 Ti; Cl to 1 Ti; H to 1 Ti; N to 1 N and 2 Ti"}, "after": {"eV_against_the_top_on_the_structures_mesh": -0.03, "parting_Ti1–N4_Å": 3.44, "bonded": "Ti to 1 N and 4 Ti; Cl to 1 Ti; H to 1 Ti; N to 1 N and 2 Ti"}}, "at_the_top": {"bonds_to_the_slab_Å": {"Ti1–N(s)": [1.88], "Ti1–Ti(s)": [2.91, 2.93, 2.96, 3.05], "Cl2–Ti(s)": [2.67], "H3–Ti(s)": [1.98], "N4–N(s)": [1.4], "N4–Ti(s)": [2.02, 2.05]}, "own_bonds_Å": {"Ti1–Cl2": 2.34, "Ti1–H3": 1.85}, "bader_charge_e": -0.76, "bader_charges_e": {"Ti1": 1.32, "Cl2": -0.7, "H3": -0.6, "N4": -0.79}, "work_function_eV": {"clean": 3.17, "with_it": 3.68}, "d_band_centre_of_the_bonded_atoms_when_clean_eV": 0.79, "moment_of_the_cell_μB": 1.18, "largest_move_of_a_slab_atom_Å": 0.2, "wavenumbers_cm-1": "14i 85 99 136 292 342 366 408 520 674 957 1332", "structure_Å": "Ti1 0.00 0.00 1.89; Cl2 2.09 0.77 2.60; H3 -1.84 -0.26 1.92; N4 1.97 -2.19 1.12; Ti(s) -2.19 -0.32 -0.03; Ti(s) 0.34 -2.11 -0.08; Ti(s) 2.12 0.68 -0.07; Ti(s) -0.49 2.26 -0.10; N(s) -0.02 0.08 0.01; Ti(s) 2.83 -3.65 -0.05; N(s) 2.49 -1.46 0.04"}}, "run_times": ["a search for a fragment's poses with the learned potential PET-MAD (100 atoms): 527 s on 16 vCPUs (Intel Xeon).", "a search for a step's saddles with the learned potential PET-MAD (100 atoms): 676 s on 16 vCPUs (Intel Xeon).", "rev-vdW-DF2 search for a saddle and its ends in our DFT code, with the learned potential PET-MAD choosing the steps (100 atoms): 810 s on 16 vCPUs (AMD EPYC).", "rev-vdW-DF2 relaxation of a slab in our DFT code (96 atoms): 72 s on 16 vCPUs (Intel Xeon).", "rev-vdW-DF2 single point on a slab in our DFT code, with a search for lower electronic states, 3 runs (96 to 100 atoms): 50 to 339 s each on 16 vCPUs (AMD EPYC, Intel Xeon).", "r²SCAN+rVV10 single point on a slab in our DFT code, with a search for lower electronic states, 2 runs (96 to 100 atoms): 131 to 1,343 s each on 16 vCPUs (AMD EPYC, Intel Xeon).", "optB88-vdW single point on a slab in our DFT code, with a search for lower electronic states, 2 runs (96 to 100 atoms): 105 to 337 s each on 16 vCPUs (AMD EPYC, Intel Xeon).", "RPBE single point on a slab in our DFT code, with a search for lower electronic states, 2 runs (96 to 100 atoms): 47 to 261 s each on 16 vCPUs (AMD EPYC, Intel Xeon).", "searches for saddles and their ends with a learned potential, and not DFT (100 atoms): 20 s on one shared H100.", "rev-vdW-DF2 force constants of an adsorbate by finite differences in our DFT code (100 atoms): 608 s on 16 vCPUs (AMD EPYC)."]}